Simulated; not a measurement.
{"formula": "Bi2NiOsO8", "space_group": "P-1", "property": "electric field gradients and quadrupole couplings", "method": {"name": "r²SCAN+U (U = 2.4 eV on Ni)", "program": "our DFT code", "known_error": "These runs use our DFT code's usual PAW data, as the ground state did."}, "notes": ["Spin–orbit coupling is left out, which can move the gradients at and beside Bi and Os. In our tests it moved some heavy elements' by next to nothing, and Bi's in Bi₂Se₃ by over half.", "We haven't compared a gradient at Os with measurement, so the known error doesn't cover it.", "The gradients are those of the magnetic state, whose order, uneven filling of the orbitals or slight distortion can give a site a gradient or an asymmetry that the structure's symmetry forbids. Where it makes a site's atoms differ, the largest is given. An NQR line leaves out the hyperfine field of that order, which would split it.", "The remaining notes are on the crystal's structure and ground state.", "r²SCAN+U can choose the wrong magnetic order, or give one to a crystal that really has none."], "caution": "Some of these results are doubtful; see the notes after them.", "structure": {"cell": {"a": 5.57, "b": 5.747, "c": 6.019, "alpha": 75.52, "beta": 77.08, "gamma": 68.38}, "sites": [["Bi", "2i", 0.4219, 0.3508, 0.2797], ["Ni", "1a", 0, 0, 0], ["Os", "1b", 0, 0, 0.5], ["O", "2i", 0.1743, 0.1148, 0.2183], ["O", "2i", 0.1978, 0.0859, 0.6603], ["O", "2i", 0.2554, 0.6752, 0.5132], ["O", "2i", 0.2767, 0.6782, 0.0185]], "relaxed_in": "r²SCAN+U (U = 2.4 eV on Ni)", "starting_structure": "a calculated one from the Alexandria database"}, "values": {"sites": {"Bi": {"Vzz_1e21_V_per_m2": -39.8, "asymmetry": 0.52, "Vzz_axis": "at 36° to its shortest bond (to O)", "isotope": "209Bi", "quadrupole_coupling_size_MHz": 406, "highest_NQR_line_MHz": 66.2}, "Ni": {"Vzz_1e21_V_per_m2": -8.75, "asymmetry": 0.26, "isotope": "61Ni", "quadrupole_coupling_size_MHz": 34.3, "highest_NQR_line_MHz": 17.3}, "Os": {"Vzz_1e21_V_per_m2": 16.7, "asymmetry": 0.44, "isotope": "189Os", "quadrupole_coupling_size_MHz": 347, "highest_NQR_line_MHz": 179}, "O1": {"Vzz_1e21_V_per_m2": 3.63, "asymmetry": 0.73, "isotope": "17O", "quadrupole_coupling_size_MHz": 2.25, "highest_NQR_line_MHz": 0.622}, "O2": {"Vzz_1e21_V_per_m2": -1.41, "asymmetry": 0.86, "isotope": "17O", "quadrupole_coupling_size_MHz": 0.872, "highest_NQR_line_MHz": 0.236}, "O3": {"Vzz_1e21_V_per_m2": -5.6, "asymmetry": 0.11, "isotope": "17O", "quadrupole_coupling_size_MHz": 3.47, "highest_NQR_line_MHz": 1.04}, "O4": {"Vzz_1e21_V_per_m2": -8.21, "asymmetry": 0.46, "isotope": "17O", "quadrupole_coupling_size_MHz": 5.09, "highest_NQR_line_MHz": 1.47}}}, "ground_state": {"method": "r²SCAN+U", "program": "our DFT code", "energy_above_hull_meV_per_atom": 55, "magnetic_order": "antiferromagnetic"}, "notes_on_the_results": {"notes": ["The gradients are for atoms at rest. Vzz is the tensor's principal value of largest size. A coupling is the size of eQVzz/h, for the isotope's tabulated quadrupole moment Q (Stone, IAEA, INDC(NDS)-0833, 2021, and for Bi arXiv:2503.19488). A site's number counts its element's sites in the structure's order.", "By Löwdin's projections in our DFT code, Bi's p orbital along the axis of Vzz holds 0.57 electrons, and the two across it 0.50 each on average. These counts move charge from anions to cations, so they compare only between sites with like neighbours, and to about 0.03 electron. In our tests an imbalance of under 0.2 electron followed the gradient poorly.", "The gradient at Ni is less sure than the known error says. In our repeats of gradients over 0.3 × 10²¹ V/m² that passed our other checks, our DFT code's and VASP's sizes differed by over a quarter at 17 of 48 sites of Ni, against 4% of the sites of most other elements.", "At Ni, Os, O1, O2, O3 and O4, a coarser mesh of k-points may change the gradient by up to a quarter, or by 0.04 × 10²¹ V/m² where it is small.", "Where the asymmetry is near 1, Vzz's sign and axis say little.", "The remaining notes are on the crystal's structure and ground state.", "The electrons with a U may settle in several states, and this is the lowest that a search found in this cell.", "The crystal comes out as a metal with its U, which suits insulators: a U favours moments, and an order of charges or orbitals that would open a gap can be missed."]}, "run_times": {"this_property": ["Our DFT code, r²SCAN+U single point with electric field gradients (24 atoms, 600 k-points, spin-polarised): 6.3 min on 16 vCPUs (Intel Xeon).", "Our DFT code, r²SCAN+U single point with electric field gradients on a coarser k-mesh as a check (24 atoms, 280 k-points, spin-polarised): 2.8 min on 16 vCPUs (Intel Xeon).", "Our DFT code, r²SCAN+U single point (24 atoms, 280 k-points, spin-polarised): 3.8 min on 16 vCPUs (Intel Xeon).", "Together these used 3.4 vCPU-hours."]}}